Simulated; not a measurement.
{"formula": "CsNbB2O6", "space_group": "Pmn2_1", "property": "relaxed structure and ground state", "method": {"name": "RPBE", "program": "dft", "in_general": "The crystal is relaxed with density functional theory in a plane-wave PAW code, using RPBE, a GGA functional, with spin. DFT starts from a learned potential's guess (PET-MAD or PET-OMat) where that lies near the starting structure, and from the starting structure too where the guess goes far. A few collinear magnetic orders are tried wherever a moment survives, and the relaxation keeps the starting symmetry unless such an order lowers it. All this is at 0 K, for perfectly ordered crystals, without zero-point energy, spin–orbit coupling, a Hubbard U or long-range dispersion forces."}, "values": {"volume_Å3_per_atom": 16.58, "density_g_per_cm3": 3.44, "formation_energy_eV_per_atom": -2.403, "band_gap_eV": 4.02, "least_direct_gap_eV": 4.04, "magnetic_order": "none"}, "structure": {"cell": {"a": 7.654, "b": 4.364, "c": 9.926}, "sites": [["Cs", "2a", 0, 0.0161, 0], ["Nb", "2a", 0, 0.3991, 0.3897], ["B", "4b", 0.1633, 0.5041, 0.6783], ["O", "2a", 0, 0.5172, 0.745], ["O", "2a", 0, 0.9953, 0.3888], ["O", "4b", 0.1765, 0.4675, 0.5418], ["O", "4b", 0.1898, 0.4693, 0.2569]], "relaxed_in": "RPBE", "starting_structure": "a measured one from the Crystallography Open Database", "before_relaxation": {"space_group": "Pmn2_1", "cell": {"a": 7.527, "b": 3.988, "c": 9.717}, "sites": [["Cs", "2a", 0, 0.073, 0], ["Nb", "2a", 0, 0.3852, 0.3913], ["B", "4b", 0.1633, 0.509, 0.6784], ["O", "2a", 0, 0.535, 0.7453], ["O", "2a", 0, 0.94, 0.3904], ["O", "4b", 0.1782, 0.446, 0.5432], ["O", "4b", 0.1902, 0.437, 0.2677]]}}, "measured": ["Measured at an unlisted temperature: a = 7.527 Å, b = 3.988 Å and c = 9.717 Å (Akella and Keszler, Journal of Solid State Chemistry, 1995; COD 1510644). The relaxed volume is 13.7% larger. In the measured cell, the relaxed fractional coordinates put every atom within 0.23 Å of its measured place."], "notes_on_the_results": {"notes": ["Relaxed CsNbB₂O₆: space group Pmn2_1, 20 atoms in the primitive cell, 16.58 Å³ per atom, 3.44 g/cm³", "Neighbours: Cs has 11 O at 3.28 to 3.86 Å [6 more O at 3.98 to 4.06 Å]. Nb has 5 O (1 at 1.76, 2 at 1.99 and 2 at 2.05 Å) [NbO₅ square pyramid; 1 more O at 2.60 Å]. B has 3 O (2 at 1.37 and 1 at 1.42 Å). O1 has 2 B at 1.42 Å (124° apart) and 2 Cs at 3.34 Å. O2 has 1 Nb at 1.76 Å and 1 Cs at 3.86 Å. O3 has 1 B at 1.37 Å, 1 Nb at 2.05 Å (B–O–Nb 134°) and 2 Cs at 3.28 and 3.37 Å. O4 has 1 B at 1.37 Å, 1 Nb at 1.99 Å (B–O–Nb 172°) and 2 Cs at 3.54 and 3.78 Å. The shortest Cs–B distance is 3.76 Å.", "DFT ends in this structure both from the starting structure and from a learned potential's guess.", "Formation energy: −2.403 eV per atom, from bcc Cs (space group Im-3m), bcc Nb (space group Im-3m), α-rhombohedral B (space group R-3m) and O₂ molecules.", "Magnetism: no moments survive from a start with parallel spins.", "Band gap (RPBE): 4.02 eV, indirect, from the zone-boundary point k = (0, 0.5, 0) to Γ. The least direct gap is 4.04 eV, at Γ. Here k is in the reciprocal axes of the conventional cell."]}, "run_times": {"this_calculation": ["RPBE single point, 3 runs (20 atoms): from 19 s to 38 s (both of those: 36 k-points, spin-polarised) on 4 vCPUs, summing to 94 s.", "RPBE relaxation, 4 runs (20 atoms): from 18 s (24 k-points, 2 steps) to 35 s (36 k-points, 10 steps) on 4 vCPUs, summing to 96 s.", "RPBE single point with band energies (20 atoms, 36 k-points, bands at 68 k-points): 19 s on 16 vCPUs (Intel Xeon).", "RPBE single point with band energies (20 atoms, 36 k-points, bands at 26 k-points): 22 s on 4 vCPUs (AMD EPYC).", "Together these used 19 vCPU-minutes."]}}